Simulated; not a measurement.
{"formula": "SrPtIO6", "space_group": "P312", "property": "relaxed structure and formation energy", "method": {"name": "r²SCAN", "program": "dft", "known_error": "On oxides and halides in our tests, it missed measured formation enthalpies by 0.07 eV per atom and volumes by 1% on average. Its competing phases and elements may have used any of our builds. Put on one zero, their energies agreed within 0.13 meV per atom in nine of ten, but about one magnetic run in fifty ended in another state."}, "notes": ["A learned potential took the relaxation's first steps, and DFT finished it. No distortion of lower symmetry was looked for, except any that an order of spins or orbitals brings, so the crystal may be unstable against one.", "The values with spin–orbit coupling rest on a further run, with no atom moved and the spins started along c. All the others leave it out.", "In our tests the cohesive energies of 22 transition metals missed by 0.4 eV per atom on average, and a compound carries its elements' errors in proportion.", "Our list of phases has no other structure of this formula, so none was compared.", "Its gap is called direct or indirect in the zone of the magnetic cell, which is twice as large as the crystal's primitive cell and folds its bands.", "Its two gaps alone don't show whether spin–orbit coupling has inverted the bands.", "With spin–orbit coupling a gap in r²SCAN is usually too narrow, unless the bands are inverted, so it needn't be nearer the real one than the gap without.", "r²SCAN can choose the wrong magnetic order, or give one to a crystal that really has none."], "caution": "Some of these results are doubtful; see the notes after them.", "values": {"formation_energy_eV_per_atom": -1.077, "energy_above_hull_meV_per_atom": 106, "cohesive_energy_eV_per_atom": 3.94, "band_gap_eV": 0.54, "gap_is_direct": false, "least_direct_gap_eV": 0.6, "density_g_per_cm3": 6.33, "volume_Å3_per_atom": 14.74, "magnetic_order": "antiferromagnetic", "kind_of_order_is_decided_in_this_method": true, "net_moment_μB_per_formula_unit": 0.0, "formation_energy_with_spin_orbit_eV_per_atom": -1.08, "band_gap_with_spin_orbit_eV": 0.35, "dimensions_of_bonding": 3, "is_polar": false, "nearest_neighbours_Å": {"Pt–O": 2.01, "I–O": 2.03, "Sr–O": 2.53}, "neighbours": {"Sr": "6 O at 2.53 Å [SrO₆ octahedron, angles 84 to 96°]", "Pt": "6 O at 2.01 Å [PtO₆ octahedron, angles 81 to 94°]", "I": "6 O at 2.03 Å [IO₆ octahedron, angles 80 to 94°]", "O": "1 Pt at 2.01 Å, 1 I at 2.03 Å (Pt–O–I 99°) and 1 Sr at 2.53 Å"}, "lowest_mixture_of_other_formulas": [{"formula": "Sr(IO3)2", "space_group": "P-1", "share_of_atoms": 0.375, "formation_energy_eV_per_atom": -1.135}, {"formula": "PtO2", "space_group": "Pnnm", "share_of_atoms": 0.333, "formation_energy_eV_per_atom": -0.625, "structure_is_from": "the Materials Project"}, {"formula": "Sr5I2O12", "space_group": "Pnma", "share_of_atoms": 0.264, "formation_energy_eV_per_atom": -2.079, "structure_is_by_analogy": true}, {"formula": "O2", "space_group": "C2/m", "share_of_atoms": 0.028, "formation_energy_eV_per_atom": -0.028, "structure_is_from": "the Materials Project"}], "energy_above_that_mixture_meV_per_atom": 106}, "structure": {"cell": {"a": 5.327, "c": 5.399}, "sites": [["Sr", "1a", 0, 0, 0], ["Pt", "1d", "1/3", "2/3", 0.5], ["I", "1f", "2/3", "1/3", 0.5], ["O", "6l", 0.0027, 0.3689, 0.704]], "relaxed_in": "r²SCAN", "before_relaxation": {"source": "a calculated one from the Alexandria database", "space_group": "P312", "cell": {"a": 5.396, "c": 5.434}, "sites": [["Sr", "1a", 0, 0, 0], ["Pt", "1d", "1/3", "2/3", 0.5], ["I", "1f", "2/3", "1/3", 0.5], ["O", "6l", 0.0027, 0.3699, 0.7053]]}}, "notes_on_the_results": {"notes": ["The hull is built from a list of measured and predicted phases of these elements, in the same method. Most of those were relaxed by a learned potential and then loosely by DFT, which in a few left the potential's cell as it was. Unlike the crystal, the competing phases and elements weren't searched for opposed orders of spins that no one atom holds, which could lower some of them.", "Through its 6 O, Sr shares corners with 6 Pt and 6 I. Through its 6 O, Pt shares edges with 3 I, and corners with 6 Sr. Through its 6 O, I shares edges with 3 Pt, and corners with 6 Sr.", "The formation energy is relative to fcc Sr (ferromagnetic in r²SCAN, unlike the real metal; the moments lower that metal by about 8 meV per Sr atom), fcc Pt, solid I₂ and O₂ molecules.", "Each spin is spread over several atoms or lies between them. The spin density's absolute value adds up to 1.09 μB per formula unit, and the moments within atomic spheres, without their signs, to 0.89. The state that counts as parallel spins has a net moment of 1.00 μB per formula unit.", "Where a spin is spread over several atoms, as here, the gap in r²SCAN was typically about half of HSE06's in our tests."]}, "run_times": {"relaxation_and_ground_state": ["The learned potential PET-MAD, first guess at the structure, which DFT may not use (9 atoms): 22 s on 4 vCPUs (AMD EPYC).", "r²SCAN single point, 8 runs: from 4 s (9 atoms, 150 k-points, light settings) to 21 s (9 atoms, 384 k-points, spin-polarised) on 4 vCPUs (AMD EPYC), summing to 82 s.", "r²SCAN single point, 3 runs (spin-polarised): from 6 s (18 atoms, 96 k-points, light settings) to 8 s (9 atoms, 900 k-points) on 16 vCPUs (AMD EPYC), summing to 21 s.", "r²SCAN relaxation, 3 runs (9 atoms): from 5 s (150 k-points, spin-polarised, 6 steps) to 7 s (900 k-points, 4 steps) on 16 vCPUs (AMD EPYC), summing to 18 s.", "r²SCAN single point, 17 runs (spin-polarised): from 30 s (9 atoms, 150 k-points, light settings) to 7.2 min (18 atoms, 500 k-points) on 4 vCPUs, summing to 48 min.", "r²SCAN single point with band energies, 4 runs (18 atoms, spin-polarised): from 46 s (75 k-points, bands at 11 k-points) to 4.8 min (500 k-points, bands at 69 k-points) on 4 vCPUs (Intel Xeon), summing to 12 min.", "r²SCAN+SOC single point with band energies (18 atoms, 75 k-points, bands at 11 k-points): 6.5 min on 4 vCPUs (Intel Xeon).", "r²SCAN+SOC single point with band energies (18 atoms, 75 k-points, with a search for the band edges over many further k-points): 10 min on 16 vCPUs (Intel Xeon).", "Together these used 7.4 vCPU-hours."]}}